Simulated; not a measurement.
{"formula": "Mn2Fe(PO4)3", "space_group": "C2/c", "property": "effective masses", "method": {"name": "r²SCAN+U without spin–orbit coupling or phonons, as the bare bands' conductivity masses, averaged over each edge's carriers at 300 K", "program": "The DFT code and BoltzTraP2 26.3.1"}, "notes": ["A carrier's mass is the harmonic mean over directions.", "The distance to the next band is the least at one k-point, among the states within 0.1 eV of the edge.", "A density-of-states mass is that of one band with both spins which would hold as many carriers.", "The moments are held in their order, which a real crystal may have lost at 300 K. Another order, even of nearly the same energy, can halve or double a heavy mass.", "These masses can depend strongly on the U, and with the same U two codes differed by a quarter in one of our tests. Real carriers in such a crystal may hop as small polarons, which are left out.", "Coordinates of k are in the reciprocal axes of the conventional cell.", "The remaining notes are on the crystal's structure and ground state.", "In our tests on oxides, the gap in r²SCAN with a U missed measured ones by 0.5 eV on average, and was about as often too wide as too narrow.", "r²SCAN+U can choose the wrong magnetic order, or give one to a crystal that really has none.", "With a U, an order of the d orbitals can distort a crystal far more than it really does."], "caution": "Some of these results are doubtful; see the notes after them.", "structure": {"cell": {"a": 14.088, "b": 8.511, "c": 8.644, "beta": 124.43}, "sites": [["Mn", "8f", 0.1054, 0.2452, 0.1446], ["Fe", "4c", 0.25, 0.25, 0], ["P", "4e", 0, 0.5367, 0.25], ["P", "8f", 0.1509, 0.1001, 0.5502], ["O", "8f", 0.0365, 0.145, 0.5158], ["O", "8f", 0.0468, 0.4357, 0.1632], ["O", "8f", 0.1001, 0.3543, 0.8938], ["O", "8f", 0.1658, 0.1481, 0.3992], ["O", "8f", 0.1707, 0.0835, 0.0675], ["O", "8f", 0.24, 0.1677, 0.7512]], "relaxed_in": "r²SCAN+U (U = 1.7 eV on Mn and 2.5 eV on Fe)", "starting_structure": "a calculated one from the Alexandria database"}, "values": {"electron_mass_mₑ": 5.6, "electron_masses_by_direction_mₑ": {"at 5° from the normal to the bc plane": 2.7, "at 5° from c": 11, "along b": 14}, "electron_density_of_states_mass_mₑ": 3.2, "effective_density_of_conduction_states_at_300_K_per_cm3": 1.4e+20, "conduction_bottom_at": "zone-boundary point k = (1, 0, 0)", "distance_to_the_next_conduction_band_of_its_spin_eV": 0.0, "distance_to_the_conduction_bottom_of_the_other_spin_eV": 2.45, "hole_mass_mₑ": 2.5, "hole_masses_by_direction_mₑ": {"at 10° from c": 1.3, "at 10° from the normal to the bc plane": 3.8, "along b": 6.3}, "hole_density_of_states_mass_mₑ": 1.8, "effective_density_of_valence_states_at_300_K_per_cm3": 6e+19, "valence_top_at": "zone-boundary point k = (1, 0, 0)", "distance_to_the_next_valence_band_of_its_spin_eV": 0.03, "distance_to_the_valence_top_of_the_other_spin_eV": 0.98}, "ground_state": {"method": "r²SCAN+U", "program": "dft", "energy_above_hull_meV_per_atom": 76, "magnetic_order": "ferrimagnetic", "kind_of_order_is_decided_in_this_method": false}, "notes_on_the_results": {"notes": ["The gap of these bands, 0.90 eV, is well under HSE06's, 2.09, but HSE06 can overstate the gaps of such compounds, so either may be the nearer.", "The remaining notes are on the crystal's structure and ground state.", "The crystal's relaxation began in space group R-3c with 36 atoms in the primitive cell, and didn't keep that symmetry.", "Another structure of this formula, one from the Materials Project in space group Pm, lies 63 meV per atom below the crystal.", "The magnetic order is undecided, since the lowest states are too close to rank with confidence.", "The gap depends on the order: in r²SCAN+U and on the same k-points, another state, with opposed spins and no net moment, has a gap that is 0.19 eV wider."], "on_the_method": {"known_error": "We have no test on magnets or on bands as narrow as its electrons', whose masses depend strongly on the functional and the U, and whose real carriers often hop as small polarons."}}, "run_times": {"this_property": ["r²SCAN+U single point with band energies, 5 runs (36 atoms, 108 k-points, spin-polarised): from 54 s (bands at 39 k-points) to 4.2 min (bands at 320 k-points) on 16 vCPUs (AMD EPYC), summing to 15 min.", "BoltzTraP2, band interpolation and Boltzmann transport (36 atoms, 13 bands, 540 irreducible k-points): 5 s on 4 vCPUs (AMD EPYC).", "Together these used 3.9 vCPU-hours."]}}